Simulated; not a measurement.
{"what": "The passage of one Sr atom through monolayer 1H-TaS₂ with one S vacancy in the upper face.", "series": ["Metals through monolayer 1H-TaS₂ with one S vacancy in the upper face (the metal changes)", "Sr through openings in monolayer 1H-TaS₂ (the opening changes)", "Sr through sheets with one chalcogen vacancy in the upper face (the sheet changes)"], "method": "Plane-wave PAW DFT in our DFT code, with a smooth cutoff about 330 eV, Gaussian smearing of 0.1 eV, a dipole correction and a search for lower electronic states at each minimum and top. Structures, and every value that names no other method, are from rev-vdW-DF2 on a shifted 2×2 k-mesh, at its own lattice constant. The values of r²SCAN+rVV10, RPBE are single points at those structures, and not their own minima or saddles. RPBE has no dispersion. In our tests r²SCAN+rVV10 made cells of this sheet magnetic with no guest, which is probably false and makes that method's values noisy. Each value under energies includes the change that rev-vdW-DF2 gave on a shifted 4×4 k-mesh. The periodic cell is neutral, with one guest, and the sheet free-standing, with no substrate, metal film or field. Energies are static, with no zero-point or thermal terms, and with collinear spin and no spin–orbit coupling.", "search": "The learned potential PET-MAD-S 1.6 proposed the structures: it dropped the atom on up to ten spots of each face (or of one, where they're alike) and put it at 16 random places in the sheet, all within 2.5 Å of the defect's middle, and relaxed 14 ways through, of which 2 had their minima relaxed in DFT. The minima and tops given here were then relaxed in rev-vdW-DF2, with every atom free and the cell fixed, the tops by a climbing elastic band. The atom was also dropped into the widest channel in rev-vdW-DF2 itself. The path is the lowest over all those hops, which may be joined through copies by symmetry. Hops that looked far lower than the highest weren't climbed. No path was tried on which the atom stays behind in place of one of the sheet's, so a lower route may exist. The landings and the path were chosen on the coarser k-mesh. In choosing the deepest minimum, two more within 0.15 eV of the lowest were also compared on the finer one.", "lab_check": "The barriers are unchecked, as we found no measured one for a metal's passage through a known opening. Against related measurements, mostly on supported sheets or bulk crystals, r²SCAN+rVV10 missed two of our marks. Taking a top under the free atom's energy plus 0.3 eV as passable, it gave 4 of 5 reported outcomes (3 of them inferred with DFT's help), but not the only one that was blocked, Au at bilayer silica. For K on graphene it gave a binding 46% (0.46 eV) stronger, and a height just over 7% lower, than those on graphite, against marks of 25% and 7%. It met our marks on 6 bond lengths in graphene's holes (1.2% off on average; 4 are EXAFS fits of N-doped carbon powders) and on adatoms' sites and magnetism (5 of 6 right, but not Co's site).", "known_errors": "The search can miss a lower path or minimum. A second one, with other random starts and twice the effort, moved 5 of 58 random cases' barriers by over 0.1 eV: one down by 0.4 eV (53%), and four up by 8 to 14%. Another learned potential led DFT to a barrier over 0.1 eV lower in 2 of 27 (by 4 to 5%), and to such a deeper minimum in 1 of 28 (by 7% of its binding). Cells about twice as large moved 10 barriers by 0.05 eV on average (1.5% of their mean, but 45% of the smallest), and their binding energies by up to 7%, though the cases that depend most on the k-mesh weren't among them. In 4 cases VASP, on the same structures, differed by up to 0.02 eV in the barrier (at most 8%) and up to 0.13 eV in the binding energy (29% of that one).", "definitions": "A minimum counts if the guest has pulled none of the sheet's atoms from its place and lies within 3.3 Å of the defect's axis, or else only where no other was found. A landing is the lowest such one that an atom dropped from that side relaxed into, which can lie within the sheet, or at which the proposed paths stopped at over 2.1 Å from the middle on that side, if the way from there has the same top. A barrier is the path's top over that landing, so it leaves out the energy to get away again afterwards. The binding energy is the free atom's and the empty sheet's, less that of the deepest minimum that counts, which needn't lie on the path. A height is over the sheet's middle plane, as that lies about the atom. The solid metal is fcc Sr.", "empty_sheet": {"cell": "Ta16S31", "unstrained_lattice_constant_A": 3.325, "faces_are_alike": false, "widest_straight_channel_radius_to_the_nuclei_A": 1.9, "cell_moment_muB": {"rev-vdW-DF2": 0.0, "r²SCAN+rVV10": 0.07, "RPBE": 0.0}, "work_function_of_the_upper_face_eV": 5.92, "about": "This is the lowest form that was found from starts near the plain cut. One whose atoms have hopped to other sites could be lower.", "largest_move_as_the_opening_relaxed_A": 0.66}, "free_atom_moment_muB": {"rev-vdW-DF2": 0.0, "r²SCAN+rVV10": 0.0, "RPBE": 0.0}, "energies": {"barrier_from_above_eV": {"rev-vdW-DF2": 5.47, "r²SCAN+rVV10": 5.87, "RPBE": 5.47}, "barrier_from_below_eV": {"rev-vdW-DF2": 5.47, "r²SCAN+rVV10": 5.86, "RPBE": 5.46}, "binding_energy_eV": {"rev-vdW-DF2": 4.15, "r²SCAN+rVV10": 4.76, "RPBE": 3.5}, "top_over_the_free_atom_eV": {"rev-vdW-DF2": 1.32, "r²SCAN+rVV10": 1.11, "RPBE": 1.96}, "deepest_minimum_over_the_solid_metal_eV": {"rev-vdW-DF2": -2.57}, "top_over_the_solid_metal_eV": {"rev-vdW-DF2": 2.9}, "deepest_minimum_over_an_adatom_on_the_perfect_sheet_eV": {"rev-vdW-DF2": 0.59, "r²SCAN+rVV10": 0.24, "RPBE": 0.61}, "top_over_an_adatom_on_the_perfect_sheet_eV": {"rev-vdW-DF2": 6.06, "r²SCAN+rVV10": 6.11, "RPBE": 6.08}}, "rates": {"about": "log₁₀ of the passages a second of an atom at the upper landing, by Arrhenius's law with an assumed, and not calculated, attempt frequency of 10¹³ per second. It leaves out getting away on the far side, and the atom's leaving by easier ways.", "at_100_C": {"rev-vdW-DF2": -60.9, "r²SCAN+rVV10": -66.3, "RPBE": -60.9, "spread_in_decades": 5.4}, "at_400_C": {"rev-vdW-DF2": -28.0, "r²SCAN+rVV10": -30.9, "RPBE": -28.0, "spread_in_decades": 3.0}}, "landing_from_below": {"nearest_neighbours_A": {"S": [2.83, 2.92, 3.02], "Ta": [3.59, 3.65]}, "guest_hirshfeld_moment_muB": 0.0, "guest_bader_charge_e": 1.54, "largest_move_of_a_sheet_atom_A": 1.17, "cell_moment_muB": {"rev-vdW-DF2": 0.0, "r²SCAN+rVV10": 0.43, "RPBE": 0.0}, "work_function_of_the_upper_face_eV": 5.67}, "top_of_the_path": {"nearest_neighbours_A": {"S": [2.7, 2.71, 2.82, 2.9], "Ta": [3.2, 3.27, 3.47, 3.5, 3.84]}, "guest_hirshfeld_moment_muB": 0.0, "guest_bader_charge_e": 1.35, "sheet_bonds_opened": ["S–Ta from 2.38 to 5.48 Å", "S–Ta from 2.42 to 4.29 Å", "S–Ta from 2.51 to 4.74 Å", "S–Ta from 2.48 to 3.58 Å"], "sheet_bonds_made": ["S–Ta from 5.11 to 2.55 Å", "S–Ta from 3.92 to 2.42 Å", "S–Ta from 3.95 to 2.56 Å"], "largest_move_of_a_sheet_atom_A": 2.57, "cell_moment_muB": {"rev-vdW-DF2": 0.0, "r²SCAN+rVV10": 0.0, "RPBE": 0.0}, "work_function_of_the_upper_face_eV": 5.44, "energy_of_bending_the_sheet_alone_eV": 5.67}, "lower_minimum_away_from_the_opening": {"under_the_deepest_that_counts_eV": 0.29, "from_the_axis_A": 5.13, "nearest_neighbours_A": {"S": [2.69, 2.72, 2.75]}}, "structures": {"about": "Cartesian positions in Å, from rev-vdW-DF2, of the guest and of 24 of the sheet's atoms about its way.", "cell": [[13.302, 0.0, 0.0], [-6.651, 11.52, 0.0], [0.0, 0.0, 17.0]], "empty": ["Ta -1.92 1.11 -0.05", "S 0.00 0.00 -0.91", "Ta -3.37 3.79 0.00", "S -1.64 2.89 1.57", "S -1.68 2.93 -1.62", "Ta 0.00 -2.22 -0.06", "S 1.67 -2.86 1.57", "S 1.70 -2.92 -1.63", "Ta 1.93 1.11 -0.06", "S 3.31 -0.02 1.57", "S 3.38 -0.01 -1.63", "Ta 0.00 3.83 -0.02", "S 1.64 2.88 1.57", "S 1.68 2.93 -1.63", "Ta 3.33 -1.92 -0.02", "Ta -4.97 1.02 0.00", "S -3.32 -0.02 1.57", "S -3.37 -0.01 -1.62", "S -5.01 2.89 1.59", "S -5.02 2.90 -1.59", "Ta -1.61 -4.81 0.00", "Ta -3.32 -1.92 -0.02", "S -1.67 -2.86 1.57", "S -1.70 -2.92 -1.63"], "landing_from_below": ["Sr -0.50 -0.14 -2.53", "Ta -2.09 1.23 0.38", "S -0.04 0.00 0.26", "Ta -3.36 3.83 -0.11", "S -1.64 3.09 1.70", "S -1.59 2.74 -1.54", "Ta 0.04 -2.39 0.30", "S 1.83 -2.97 1.68", "S 1.60 -2.76 -1.58", "Ta 2.04 1.17 0.14", "S 3.43 -0.06 1.61", "S 3.24 -0.03 -1.63", "Ta 0.02 3.91 -0.04", "S 1.67 2.99 1.61", "S 1.60 2.81 -1.63", "Ta 3.39 -1.95 -0.04", "Ta -5.00 1.01 -0.08", "S -3.48 -0.12 1.70", "S -3.24 0.00 -1.53", "S -5.02 2.91 1.47", "S -4.98 2.87 -1.70", "Ta -1.63 -4.82 -0.10", "Ta -3.39 -1.97 -0.01", "S -1.80 -2.95 1.66", "S -1.62 -2.78 -1.57"], "top_of_the_path": ["Sr -1.22 0.36 0.52", "Ta -2.82 2.94 1.52", "S 1.16 -0.79 1.08", "Ta -3.85 3.98 -0.87", "S -0.85 3.03 2.67", "S -1.74 2.87 -0.65", "Ta 0.10 -2.52 -0.27", "S 1.66 -3.42 1.49", "S 1.79 -2.88 -1.83", "Ta 2.17 1.08 0.05", "S 3.75 0.09 1.65", "S 3.32 -0.09 -1.65", "Ta 0.18 3.93 0.49", "S 1.99 2.86 1.73", "S 1.43 2.80 -1.41", "Ta 3.25 -1.94 0.14", "Ta -5.05 0.88 -0.21", "S -3.53 0.66 1.91", "S -3.22 -0.05 -1.54", "S -5.20 2.96 1.08", "S -5.22 2.62 -2.13", "Ta -1.67 -4.88 -0.26", "Ta -3.50 -2.10 -0.35", "S -1.76 -2.77 1.30", "S -1.67 -2.89 -1.88"]}, "run_times": ["relaxation with rev-vdW-DF2 in our DFT code (3 atoms): 9 s on 8 vCPUs (AMD EPYC).", "starting structures, relaxed by the learned potential PET-MAD-S 1.6 (47 atoms): 53 s on 4 vCPUs (AMD EPYC).", "rev-vdW-DF2 relaxations in our DFT code, with searches for lower electronic states, 24 runs (47 to 48 atoms): 70 to 430 s each on 16 vCPUs (AMD EPYC, AMD EPYC 9755, Intel Xeon).", "a search for resting places and paths, by the learned potential PET-MAD-S 1.6 (48 atoms): 702 s on 8 vCPUs (AMD EPYC).", "rev-vdW-DF2 climbing elastic band in our DFT code, with a search for lower electronic states at its top, 2 runs (48 atoms): 687 to 1,098 s each on 16 vCPUs (Intel Xeon).", "single points in our DFT code, with searches for lower electronic states, by rev-vdW-DF2, r²SCAN+rVV10, RPBE, 7 runs (1 to 48 atoms): 33 to 1,381 s each on 16 vCPUs (AMD EPYC, AMD EPYC 9755, Intel Xeon, Intel Xeon 6975P-C).", "single points in our DFT code, with searches for lower electronic states, by rev-vdW-DF2 (47 atoms): 56 s on 16 vCPUs (AMD EPYC).", "rev-vdW-DF2 relaxation of the solid metal in our DFT code (1 atoms): 16 s on 8 vCPUs (AMD EPYC)."]}